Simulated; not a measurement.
{"formula": "Rb3NpF6", "space_group": "P2_1/c", "property": "electric field gradients and quadrupole couplings", "method": {"name": "r²SCAN+U (U = 1 eV on Np)", "program": "dft", "known_error": "In our tests on 74 crystals, none a known magnet or with a U, 83 quadrupole couplings lay typically 10% from the measured ones, but small ones can be far off, and in four salts with nearly degenerate d orbitals Fe's Mössbauer splittings were mostly 1.6 to 3 times too large."}, "notes": ["The gradients are for atoms at rest. Vzz is the tensor's principal value of largest size. A coupling is the size of eQVzz/h, for the isotope's tabulated quadrupole moment Q (Stone, IAEA, INDC(NDS)-0833, 2021). A site's number counts its element's sites in the structure's order.", "Spin–orbit coupling is left out, which can move the gradients at and beside Np. In our tests it moved some heavy elements' by next to nothing, and Bi's in Bi₂Se₃ by over half.", "The gradients are those of the magnetic state, whose order, uneven filling of the orbitals or slight distortion can give a site a gradient or an asymmetry that the structure's symmetry forbids. Where it makes a site's atoms differ, the largest is given. An NQR line leaves out the hyperfine field of that order, which would split it.", "The remaining notes are on the crystal's structure and ground state.", "The ground state's moments on neptunium are the spins alone, without the orbital moments that spin–orbit coupling brings. The real moments on neptunium, and their order, may be quite different, or they may vanish.", "With spin–orbit coupling a gap in r²SCAN+U is usually too narrow, so it needn't be nearer the real one than the gap without.", "r²SCAN+U can choose the wrong magnetic order, or give one to a crystal that really has none."], "caution": "Some of these results are doubtful; see the notes after them.", "structure": {"cell": {"a": 6.686, "b": 6.952, "c": 11.395, "beta": 123.43}, "sites": [["Rb", "2a", 0, 0, 0], ["Rb", "4e", 0.2165, 0.0544, 0.7418], ["Np", "2d", 0.5, 0, 0.5], ["F", "4e", 0.1699, 0.1813, 0.4452], ["F", "4e", 0.2396, 0.7388, 0.4174], ["F", "4e", 0.3974, 0.0656, 0.2737]], "relaxed_in": "r²SCAN+U (U = 1 eV on Np)", "starting_structure": "a calculated one from the Alexandria database"}, "values": {"sites": {"Rb1": {"Vzz_1e21_V_per_m2": -2.96, "asymmetry": 0.13, "Vzz_axis": "at 26° to its shortest bond (to F)", "isotope": "87Rb", "quadrupole_coupling_size_MHz": 9.57, "highest_NQR_line_MHz": 4.8}, "Rb2": {"Vzz_1e21_V_per_m2": 3.96, "asymmetry": 0.69, "Vzz_axis": "at 55° to its shortest bond (to F)", "isotope": "87Rb", "quadrupole_coupling_size_MHz": 12.8, "highest_NQR_line_MHz": 6.87}, "Np": {"Vzz_1e21_V_per_m2": null}, "F1": {"Vzz_1e21_V_per_m2": -0.81, "asymmetry": 0.77}, "F2": {"Vzz_1e21_V_per_m2": 0.93, "asymmetry": 0.93}, "F3": {"Vzz_1e21_V_per_m2": 0.98, "asymmetry": 0.24}}}, "ground_state": {"method": "r²SCAN+U", "program": "dft", "energy_above_hull_meV_per_atom": 49, "magnetic_order": "ferromagnetic", "kind_of_order_is_decided_in_this_method": false}, "notes_on_the_results": {"notes": ["In 10²¹ V/m², Vzz comes out as −24.9 (asymmetry 0.58) at Np. That isn't given as a value, since the f shell may be partly filled, and this calculation can't be relied on for which of its orbitals are filled.", "Where the asymmetry is near 1, Vzz's sign and axis say little.", "The remaining notes are on the crystal's structure and ground state.", "The magnetic order is undecided, since the lowest states are too close to rank with confidence.", "The gap depends on the order: in r²SCAN+U and on the same k-points, another state, with opposed spins and no net moment, has a gap that is 0.05 eV wider.", "The electrons with a U may settle in several states, and this is the lowest that a search found in this cell."]}, "run_times": {"this_property": ["r²SCAN+U single point with electric field gradients (20 atoms, 96 k-points, spin-polarised): 25 s on 16 vCPUs (AMD EPYC)."]}}